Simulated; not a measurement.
{"formula": "ZnAs", "space_group": "Pbca", "property": "relaxed structure and ground state", "method": {"name": "LAK", "program": "VASP 6.6.1", "in_general": "The crystal is relaxed with density functional theory in VASP, a plane-wave PAW code, using LAK, a meta-GGA functional, with spin. DFT starts from a learned potential's guess (PET-MAD or PET-OMat) where that lies near the starting structure, and from the starting structure too where the guess goes far. A few collinear magnetic orders are tried wherever a moment survives, and the relaxation keeps the starting symmetry unless such an order lowers it. All this is at 0 K, for perfectly ordered crystals, without zero-point energy, spin–orbit coupling, a Hubbard U or long-range dispersion forces. VASP gives the energies, forces and stresses, and our own optimiser moves the atoms and the cell, with the stress corrected for the finite cutoff."}, "values": {"volume_Å3_per_atom": 20.6, "density_g_per_cm3": 5.66, "formation_energy_eV_per_atom": -0.199, "band_gap_eV": 0.9, "least_direct_gap_eV": 1.17, "magnetic_order": "none"}, "structure": {"cell": {"a": 5.785, "b": 7.361, "c": 7.74}, "sites": [["Zn", "8c", 0.035, 0.1144, 0.1325], ["As", "8c", 0.1341, 0.5722, 0.8998]], "relaxed_in": "LAK", "starting_structure": "a measured one from the Crystallography Open Database", "before_relaxation": {"space_group": "Pbca", "cell": {"a": 5.673, "b": 7.275, "c": 7.557}, "sites": [["Zn", "8c", 0.0414, 0.1202, 0.1355], ["As", "8c", 0.1382, 0.5727, 0.8992]]}}, "measured": ["Measured at 300 K: a = 5.673 Å, b = 7.275 Å and c = 7.557 Å (Fischer et al., Inorganic Chemistry, 2014; COD 4340532). The relaxed volume is 5.7% larger. In the measured cell, the relaxed fractional coordinates put every atom within 0.06 Å of its measured place."], "notes_on_the_results": {"notes": ["Relaxed ZnAs: space group Pbca, 16 atoms in the primitive cell, 20.60 Å³ per atom, 5.66 g/cm³", "Neighbours: Zn has 4 As at 2.52 to 2.71 Å and 1 Zn at 2.69 Å [ZnAs₄, with angles of 90 to 131°]. As has 1 As at 2.44 Å and 4 Zn at 2.52 to 2.71 Å.", "Formation energy: −0.199 eV per atom, from hcp Zn (space group P6_3/mmc) and grey As (space group R-3m).", "Magnetism: no moments survive from a start with parallel spins.", "Band gap (LAK): 0.90 eV, indirect, from a point near k = (0.43, 0, 0) to a point near k = (0.28, 0.23, 0.12). At their nearest, the two edges' k-points lie 0.28 Å⁻¹ apart. The least direct gap is 1.17 eV, at a point near k = (0.47, 0, 0). Here k is in the reciprocal axes of the conventional cell."]}, "run_times": {"this_calculation": ["VASP, LAK single point (16 atoms, 16 k-points, spin-polarised, light settings): 7.2 min on 4 vCPUs (AMD EPYC).", "VASP, LAK single point (16 atoms, 72 k-points): 4.3 min on 16 vCPUs (AMD EPYC).", "The learned potential PET-OMat, finite-difference Hessian to precondition DFT's relaxation, 2 runs (16 atoms): 10 to 12 s each on 4 vCPUs (AMD EPYC).", "VASP, LAK relaxation, 2 runs (16 atoms): 12 min (72 k-points, 5 steps) and 12 min (16 k-points, 7 steps) on 16 vCPUs (AMD EPYC).", "VASP, LAK single point with band energies (16 atoms, 36 k-points, bands at 155 k-points): 27 min on 16 vCPUs (AMD EPYC).", "Together these used 15 vCPU-hours."]}}